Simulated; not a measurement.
{"formula": "HgZnS2", "space_group": "Cm", "property": "point defect", "of": {"defect": "Al on Zn's site", "site": ["Zn", "2a", 0.4916, 0, 0.4785]}, "method": {"name": "HSE06 supercell at one k-point, with the atoms held where r²SCAN left them after a search in PBEsol, and corrected for its size", "program": "VASP 6.6.1, with our DFT code for the band gap and the permittivities, and pydefect 0.10.1 for the correction"}, "notes": ["Charges from +1 to −1 were calculated, in a supercell of 48 atoms whose images lie 10.6 Å apart. There, at one mean-value k-point, away from Γ, VASP relaxed twelve defect structures with PBEsol, and then, with r²SCAN, the best at each charge that the defect held. A relaxation stops, often at its first step in the second functional, once it is predicted to gain under 4 meV more in the first or 8 meV in the second, and that gain is counted. One that runs out of steps may have up to 50 meV left. The size correction (after Kumagai and Oba) uses a static permittivity of 12.5 to 16.0 by axis. Of two sites it is on the one that is lowest at a charge of +1, by 0.00 eV in PBEsol. Its other charges were started only there, and on another site its levels may differ.", "Only the nearest neighbours are listed, so longer bonds may be left out.", "A shallow level's depth isn't the hybrid's own, since the model takes its mass and permittivity from the study in r²SCAN."], "caution": "Some of these results are doubtful; see the notes after them.", "structure": {"cell": {"a": 13.21, "b": 3.96, "c": 6.98, "beta": 99.4}, "sites": [["Hg", "2a", 0, 0, 0], ["Hg", "2a", 0.2428, 0, 0.7271], ["Zn", "2a", 0.4916, 0, 0.4785], ["Zn", "2a", 0.7483, 0, 0.2392], ["S", "2a", 0.1968, 0, 0.0686], ["S", "2a", 0.4386, 0, 0.7799], ["S", "2a", 0.6703, 0, 0.5165], ["S", "2a", 0.9279, 0, 0.317]], "relaxed_in": "r²SCAN", "starting_structure": "a calculated one from the Alexandria database"}, "values": {"host_band_gap_eV": 1.52, "stable_charges": [1, 0], "transition_levels": [{"charges": "+1/0", "above_valence_band_eV": 1.52, "below_conduction_band_eV": 0.0, "kind": "shallow donor"}]}, "ground_state": {"method": "r²SCAN", "program": "our DFT code", "energy_above_hull_meV_per_atom": 29, "magnetic_order": "none"}, "notes_on_the_results": {"notes": ["VASP then ran HSE06 on two of the defect's structures and on the perfect cell, with the atoms held. Those are the states that were stable in r²SCAN or might become so, and the hybrid hasn't tested any other charge. The valence-band top is the perfect cell's highest level, moved by r²SCAN's step from its k-point to the true top, and the gap of 1.5 eV is HSE06's by our DFT code. These values leave out spin–orbit coupling, which hardly changes the ground state's gap.", "As the Fermi level rises through the gap, the defect's charge goes from +1 to 0. (+1/0) is shallow: no deeper state of its electron was found, and a hydrogen-like model with a calculated band mass of 0.13 free-electron masses binds it by under 0.01 eV. No negative state was found to be stable in the gap.", "Counting from the valence-band top, the study from r²SCAN's energies, in the same gap, has (+1/0) shallow, under 0.01 eV from the conduction-band bottom by a hydrogen-like model.", "At a charge of +1, it has 4 S at 2.25 to 2.30 Å, where Zn had 4 S at 2.32 to 2.36 Å.", "In HSE06 some of the charge is in a band at a charge of 0, so that state is left out.", "At a charge of −1 the extra electrons spread widely from each of the search's usual starting structures that settled in PBEsol, whose conduction band lies too low. So four distorted starting structures were relaxed again at a k-point where that band lies 0.49 eV higher. The lowest structure that kept those electrons localised was relaxed in r²SCAN at the usual k-point, and kept them there too.", "These further numbers aren't settled. A state at a charge of 0 isn't counted, since some of the charge is in a band. If it is counted, then by HSE06's own states, at +1 and 0, (+1/0) lies 0.71 eV inside the conduction band. The energy of so spread an electron depends on the cell. At its one k-point, the perfect crystal's lowest empty level lies 0.97 eV above the conduction-band bottom, and the electron gains up to 0.12 eV by exchange with itself.", "The remaining notes are on the crystal's structure and ground state.", "Without spin–orbit coupling, a narrow gap in r²SCAN of a compound of Sb, Te, Hg or Tl can be too wide as well as too narrow."], "on_the_method": {"known_error": "Twenty donors' levels were 0.13 eV from measured ones on average, but the eight deeper than 0.1 eV were 0.3 off and the worst 1.2."}}, "run_times": {"this_property": ["Our DFT code, r²SCAN single point (8 atoms, 60 k-points): 12 s on 4 vCPUs (Intel Xeon).", "Our DFT code, HSE06 single point (8 atoms, 80 k-points): 56 s on 16 vCPUs (Intel Xeon).", "Our DFT code, r²SCAN single point with band energies (8 atoms, 135 k-points, bands at 4 k-points): 21 s on 4 vCPUs (Intel Xeon).", "Our DFT code, r²SCAN DFPT Γ-point phonons, permittivity and Born charges with their ground state (8 atoms, 128 k-points, further k-points of its own for the field's response): 67 s on 16 vCPUs (AMD EPYC).", "pydefect, finite-size charge corrections, 13 runs: 2 to 3 s each on 4 vCPUs, summing to 30 s.", "Its runs, timed or not, include those on the perfect crystal, and the semilocal search for the defect's structures."]}}